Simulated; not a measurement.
{"material": "amorphous SiO₂/largely crystalline HfO₂ with an oxide layer of 50% In and 50% Ti", "family": "dipole layers between amorphous silica and largely crystalline hafnia", "design": {"dopant": "In", "codopant": "Ti", "share": 50}, "added_cations_1e14_per_cm2": {"In": 3.63, "Ti": 3.63}, "method": "Learned potentials made this structure. NEP89 quenched the two films, and PET-MAD relaxed them, and then, with every mass set to 25 u, melted the middle of the stack at 5000 K, held it at 3200 K for 4.5 ps, cooled it to 1400 K in 9 ps and then to 100 K, and relaxed it. r²SCAN at 500 eV (PAW, Γ point, dipole correction) then relaxed it for up to 12 steps, towards 0.12 eV/Å. Atoms tagged 0 stayed where the potentials put them, and those tagged 2 moved as one body. The undoped stacks' and crystalline oxides' values were calculated beforehand in the DFT code, with the same PAW files. A threshold shift is the vacuum step of a blank, which is the same stack with a layer of HfO₂, less this stack's.", "check_against_measurements": "This method missed its check: for six elements, differences between mean shifts were 0.32 V off, where 0.25 was allowed and predicting no change gives 0.44. That supports a large change's direction, and not its size. The other quantities are unchecked. No measured shift was compared for In. Measured with Ti alone, in other stacks: about +0.25 V for 1 nm of its oxide (Maeng et al., Applied Physics Letters 96, 082905, 2010).", "limits": "There is no silicon channel, gate metal or fixed charge, and the layer was put at the interface by hand. The potentials have no explicit long-range electrostatics. PET-MAD's energies favour large dipoles more than r²SCAN's do, so it probably exaggerates differences between layers. The slab's free faces can set its gap. The melt's height is fixed by an assumed volume for each oxide, which the added thickness mostly repeats.", "note": "This is one small glass. Its step scatters from glass to glass by 0.6 to 1.2 V, depending on the layer, so only the mean of many is a prediction. A state's shares are as the DFT code divides it among the atoms, and another division would give other shares.", "zero_of_the_shifts": "The blank only adds HfO₂ to HfO₂, which should shift nothing, yet its vacuum step lies 0.26 ± 0.05 V from that of the stack with no layer, for an unknown cause. So the zero of these shifts is unsure by about that much, and those from the blank were mostly more negative than the measured ones. This layer's mean shift is negative from the blank and positive from the stack with no layer, so the calculation doesn't show which way it moves a threshold.", "threshold_shift_of_all_cells_V": {"mean": -0.048, "standard_error": 0.059, "cells": 126, "mean_from_the_stack_with_no_layer": 0.223}, "r2SCAN": {"vacuum_step_hafnia_less_silica_eV": -1.344, "slab_gap_eV": 3.66, "highest_filled_state_shares": {"O": 0.95, "Si": 0.0, "Hf": 0.04, "Ti": 0.0, "In": 0.0}, "lowest_empty_state_shares": {"O": 0.19, "Si": 0.0, "Hf": 0.01, "Ti": 0.78, "In": 0.02}, "threshold_shift_V": -0.296, "largest_force_left_eV_per_angstrom": 0.05, "dopants": {"In": {"effective_coordination_number": 5.03, "oxygen_bond_angstrom": 2.135, "share_of_its_oxygens_on_Si": 0.38, "share_of_its_oxygens_on_Hf": 0.5}, "Ti": {"effective_coordination_number": 4.11, "oxygen_bond_angstrom": 1.847, "share_of_its_oxygens_on_Si": 0.27, "share_of_its_oxygens_on_Hf": 0.4}}, "Si_O_Si_bridges": 43, "oxygens_on_one_Si": 10, "O_O_bonds": 0}, "HSE06_on_that_structure": {"vacuum_step_hafnia_less_silica_eV": -1.399, "slab_gap_eV": 4.871}, "structure_from_the_learned_potentials": {"cell_angstrom": [10.5, 10.5, 29.0], "elements": "O O Si O Si O Si O O O O Si O Si O O Si O O O O O O Si O O O O Si O O O Si Si Si O O Si O O Si O Si O O Si Si O O Si O Si Si O Si Si O O O O O O O O O O O Si O O Si Si O O Hf Hf O O O Hf Hf O O O O Hf Hf O Hf O Hf Hf O O O O O O O Hf Hf O O O O O O O O O Hf Hf O O O Hf Hf O O Hf O Hf O O O O Hf O Hf Hf O Hf Hf O O O O O Hf O Hf O O O Ti In Ti O In Ti O O In O O O In O O O O O O Ti O O", "tags": "0000110011101101010100000011000010000101101100111010111101000110010010101112212211121221222121112122111121111221121212222122211122211222121212211111111111111111111111", "positions_angstrom": [[2.664, 7.051, 7.524], [5.564, 3.476, 7.995], [6.219, 0.589, 7.025], [2.446, 10.055, 8.935], [4.12, 4.311, 11.798], [8.941, 0.946, 10.225], [6.163, 3.412, 6.494], [1.375, 8.033, 5.491], [6.462, 0.254, 10.693], [6.77, 6.452, 10.06], [8.39, 9.367, 11.72], [8.824, 4.387, 7.312], [4.824, 5.785, 11.798], [5.953, 0.429, 14.571], [7.292, 1.156, 8.137], [0.635, 6.919, 12.243], [5.41, 6.345, 6.001], [4.177, 7.192, 9.803], [6.736, 7.254, 5.692], [0.268, 9.771, 10.415], [0.376, 8.959, 7.742], [8.032, 5.595, 7.992], [9.531, 3.603, 8.553], [0.558, 3.048, 8.575], [3.46, 4.846, 8.573], [6.916, 9.828, 6.29], [4.89, 3.498, 12.978], [7.125, 2.753, 10.311], [0.179, 8.973, 6.144], [4.008, 6.889, 5.307], [3.392, 2.081, 8.595], [5.607, 4.732, 5.677], [1.057, 3.973, 11.256], [7.649, 8.38, 6.482], [3.836, 6.4, 8.45], [9.908, 4.815, 6.172], [5.872, 1.86, 6.028], [9.597, 10.425, 11.299], [5.21, 6.528, 7.6], [1.392, 7.68, 9.793], [1.078, 6.894, 13.846], [7.77, 8.082, 8.093], [5.422, 6.933, 10.818], [9.332, 6.995, 10.036], [9.162, 8.438, 5.845], [3.307, 0.58, 7.973], [8.013, 6.798, 9.08], [10.117, 0.631, 12.657], [0.691, 5.243, 10.314], [0.934, 4.253, 6.066], [2.521, 4.255, 11.93], [4.21, 3.451, 8.859], [7.43, 1.27, 9.77], [6.35, 9.971, 13.332], [1.118, 9.158, 9.179], [6.774, 9.585, 11.816], [0.987, 2.714, 5.445], [4.538, 3.505, 10.448], [1.383, 4.032, 7.596], [1.86, 5.415, 5.433], [4.829, 0.07, 7.721], [1.117, 2.83, 10.082], [6.666, 1.862, 14.129], [2.594, 0.757, 6.518], [7.766, 3.491, 6.513], [9.533, 2.842, 14.876], [0.278, 0.039, 5.637], [2.464, 6.873, 5.904], [5.844, 8.295, 11.553], [0.528, 1.597, 7.826], [0.356, 6.775, 10.639], [1.073, 1.298, 6.296], [9.92, 5.23, 18.076], [4.434, 5.85, 17.684], [8.557, 5.296, 19.596], [2.418, 8.79, 23.272], [0.948, 8.793, 21.879], [9.965, 0.437, 15.722], [8.919, 8.801, 21.672], [2.42, 1.788, 23.272], [8.747, 8.792, 19.537], [10.006, 0.056, 20.002], [10.048, 6.999, 20.007], [1.273, 0.041, 23.693], [4.731, 8.837, 18.112], [2.42, 5.286, 23.27], [10.336, 3.539, 22.157], [2.252, 3.514, 19.892], [7.673, 5.292, 23.256], [3.718, 7.039, 23.642], [5.082, 7.04, 22.167], [3.399, 1.794, 19.439], [3.716, 0.039, 23.647], [7.489, 10.474, 19.74], [4.165, 3.504, 15.658], [10.29, 6.259, 14.605], [8.919, 1.79, 21.674], [1.936, 5.178, 17.994], [0.951, 5.289, 21.874], [5.08, 0.04, 22.169], [3.387, 5.344, 19.444], [7.53, 3.463, 19.737], [7.353, 1.694, 17.998], [2.27, 0.018, 19.281], [3.665, 8.794, 21.686], [7.376, 4.408, 13.508], [2.261, 7.221, 19.53], [4.757, 3.647, 19.705], [6.835, 3.491, 16.225], [6.195, 8.791, 21.873], [5.084, 3.539, 22.166], [0.778, 3.574, 18.482], [10.025, 3.525, 20.077], [6.197, 1.788, 21.88], [7.284, 8.698, 17.979], [10.338, 7.04, 22.155], [3.425, 8.918, 19.622], [8.97, 7.044, 23.625], [6.527, 0.038, 23.691], [7.672, 8.792, 23.258], [8.923, 5.292, 21.672], [6.042, 7.116, 18.441], [1.272, 3.54, 23.693], [8.968, 0.043, 23.635], [3.669, 1.787, 21.686], [4.737, 1.653, 17.845], [3.219, 1.765, 15.962], [10.21, 8.722, 18.056], [7.674, 1.789, 23.262], [10.334, 0.043, 22.159], [3.717, 3.536, 23.642], [6.128, 10.426, 18.2], [8.717, 1.693, 19.61], [6.197, 5.292, 21.872], [6.528, 3.544, 23.688], [1.275, 7.038, 23.688], [4.788, 6.989, 20.041], [8.967, 3.542, 23.628], [0.699, 6.894, 18.236], [3.669, 5.286, 21.686], [6.203, 3.439, 18.196], [0.951, 1.791, 21.877], [6.529, 7.042, 23.686], [7.529, 7.077, 19.883], [0.083, 1.402, 14.296], [9.377, 4.644, 13.844], [3.761, 6.16, 15.73], [1.923, 7.575, 16.76], [6.801, 2.899, 12.243], [5.757, 3.977, 14.794], [4.373, 0.525, 14.855], [2.282, 10.364, 16.489], [0.591, 0.135, 17.739], [1.426, 8.459, 14.213], [7.0, 5.335, 18.165], [2.415, 6.056, 14.399], [8.177, 1.741, 16.018], [10.472, 3.678, 12.385], [1.757, 1.901, 14.636], [4.788, 0.118, 19.999], [5.362, 5.703, 15.001], [4.146, 7.89, 15.478], [9.993, 1.948, 18.009], [2.548, 8.783, 15.617], [6.665, 0.14, 16.026], [2.152, 2.215, 17.712]]}, "structure_after_r2SCAN": {"cell_angstrom": [10.5, 10.5, 29.0], "elements": "O O Si O Si O Si O O O O Si O Si O O Si O O O O O O Si O O O O Si O O O Si Si Si O O Si O O Si O Si O O Si Si O O Si O Si Si O Si Si O O O O O O O O O O O Si O O Si Si O O Hf Hf O O O Hf Hf O O O O Hf Hf O Hf O Hf Hf O O O O O O O Hf Hf O O O O O O O O O Hf Hf O O O Hf Hf O O Hf O Hf O O O O Hf O Hf Hf O Hf Hf O O O O O Hf O Hf O O O Ti In Ti O In Ti O O In O O O In O O O O O O Ti O O", "tags": "0000110011101101010100000011000010000101101100111010111101000110010010101112212211121221222121112122111121111221121212222122211122211222121212211111111111111111111111", "positions_angstrom": [[2.664, 7.051, 7.524], [5.564, 3.476, 7.995], [6.219, 0.589, 7.025], [2.446, 10.055, 8.935], [4.098, 4.425, 11.741], [8.963, 1.086, 10.137], [6.163, 3.412, 6.494], [1.375, 8.033, 5.491], [6.466, 0.405, 10.621], [6.715, 6.428, 10.023], [8.4, 9.584, 11.736], [8.824, 4.387, 7.312], [4.765, 5.914, 11.742], [6.002, 0.809, 14.257], [7.292, 1.156, 8.137], [0.356, 6.939, 12.2], [5.41, 6.345, 6.001], [4.157, 7.277, 9.754], [6.736, 7.254, 5.692], [0.233, 9.834, 10.373], [0.376, 8.959, 7.742], [8.032, 5.595, 7.992], [9.531, 3.603, 8.553], [0.558, 3.048, 8.575], [3.46, 4.846, 8.573], [6.916, 9.828, 6.29], [4.93, 3.713, 12.947], [7.16, 2.916, 10.15], [0.179, 8.973, 6.144], [4.008, 6.889, 5.307], [3.392, 2.081, 8.595], [5.607, 4.732, 5.677], [1.042, 4.046, 11.225], [7.649, 8.38, 6.482], [3.836, 6.4, 8.45], [9.908, 4.815, 6.172], [5.872, 1.86, 6.028], [9.614, 10.599, 11.234], [5.21, 6.528, 7.6], [1.354, 7.72, 9.817], [0.96, 7.256, 13.712], [7.77, 8.082, 8.093], [5.411, 7.036, 10.76], [9.258, 7.03, 10.003], [9.162, 8.438, 5.845], [3.307, 0.58, 7.973], [7.96, 6.794, 9.056], [10.221, 0.95, 12.448], [0.646, 5.291, 10.276], [0.934, 4.253, 6.066], [2.504, 4.366, 11.873], [4.21, 3.451, 8.859], [7.447, 1.395, 9.723], [6.194, 10.127, 13.185], [1.101, 9.192, 9.176], [6.771, 9.741, 11.734], [0.987, 2.714, 5.445], [4.545, 3.542, 10.452], [1.383, 4.032, 7.596], [1.86, 5.415, 5.433], [4.829, 0.07, 7.721], [1.112, 2.873, 10.091], [7.017, 2.018, 13.736], [2.594, 0.757, 6.518], [7.766, 3.491, 6.513], [9.607, 3.457, 14.802], [0.278, 0.039, 5.637], [2.464, 6.873, 5.904], [5.921, 8.404, 11.411], [0.528, 1.597, 7.826], [0.264, 6.815, 10.577], [1.073, 1.298, 6.296], [9.556, 5.753, 17.555], [4.068, 6.474, 17.223], [8.181, 5.8, 19.065], [2.029, 9.329, 22.749], [0.559, 9.332, 21.355], [9.981, 1.004, 15.237], [8.53, 9.34, 21.148], [2.031, 2.327, 22.748], [8.447, 9.328, 19.026], [9.648, 0.591, 19.51], [9.693, 7.539, 19.462], [0.883, 0.58, 23.169], [4.421, 9.363, 17.632], [2.03, 5.825, 22.746], [9.947, 4.078, 21.633], [1.86, 4.048, 19.375], [7.284, 5.83, 22.733], [3.328, 7.578, 23.118], [4.693, 7.579, 21.643], [3.049, 2.328, 18.943], [3.327, 0.578, 23.124], [7.149, 11.0, 19.274], [4.331, 4.089, 15.635], [10.234, 6.734, 14.647], [8.53, 2.329, 21.151], [1.582, 5.72, 17.473], [0.562, 5.828, 21.35], [4.691, 0.579, 21.645], [2.997, 5.875, 18.952], [7.145, 4.004, 19.213], [6.988, 2.228, 17.536], [1.923, 0.535, 18.734], [3.276, 9.333, 21.163], [7.377, 4.879, 13.174], [1.878, 7.725, 19.053], [4.374, 4.172, 19.125], [6.946, 4.034, 15.784], [5.805, 9.33, 21.349], [4.694, 4.078, 21.642], [0.428, 4.105, 17.927], [9.661, 4.051, 19.533], [5.808, 2.327, 21.356], [6.992, 9.192, 17.529], [9.949, 7.58, 21.631], [3.069, 9.415, 19.094], [8.58, 7.582, 23.101], [6.137, 0.577, 23.167], [7.282, 9.331, 22.734], [8.533, 5.831, 21.148], [5.734, 7.657, 17.995], [0.883, 4.079, 23.169], [8.579, 0.582, 23.111], [3.279, 2.326, 21.162], [4.424, 2.087, 17.385], [3.197, 2.329, 15.545], [9.913, 9.286, 17.54], [7.285, 2.328, 22.738], [9.945, 0.582, 21.636], [3.328, 4.075, 23.118], [5.832, 10.927, 17.749], [8.356, 2.237, 19.112], [5.808, 5.83, 21.348], [6.138, 4.083, 23.164], [0.886, 7.577, 23.164], [4.408, 7.53, 19.544], [8.578, 4.081, 23.104], [0.34, 7.427, 17.701], [3.279, 5.825, 21.162], [5.843, 3.944, 17.604], [0.561, 2.33, 21.354], [6.139, 7.581, 23.162], [7.18, 7.584, 19.42], [0.103, 2.111, 13.861], [9.338, 5.165, 13.723], [3.722, 6.708, 15.354], [1.704, 8.287, 16.424], [6.879, 3.228, 12.057], [5.814, 4.613, 14.5], [4.463, 1.226, 14.451], [2.236, 10.971, 15.95], [0.409, 0.658, 17.166], [1.318, 8.838, 13.781], [6.607, 5.866, 17.644], [2.311, 6.418, 14.158], [8.192, 2.191, 15.702], [10.452, 3.803, 12.396], [1.8, 2.528, 14.151], [4.4, 0.633, 19.518], [5.387, 6.318, 14.701], [3.994, 8.444, 15.027], [9.646, 2.427, 17.497], [2.397, 9.329, 15.193], [6.617, 0.55, 15.732], [1.872, 2.769, 17.182]]}, "run_times": ["melt and quench of 2 cells with the learned potential PET-MAD, 64 runs (166 atoms): 2,006 to 6,057 s each on 4 vCPUs (AMD EPYC, Intel Xeon).", "r²SCAN relaxation, 127 runs (166 atoms): 87 to 971 s each on 16 vCPUs (AMD EPYC, Intel Xeon).", "HSE06 single point, 4 runs (166 atoms): 554 to 1,938 s each on 16 vCPUs (AMD EPYC, Intel Xeon)."]}